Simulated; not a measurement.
{"formula": "Na5CoO2S", "space_group": "P4/mmm", "property": "lattice thermal conductivity", "of": {"temperature_K": 300}, "method": {"name": "the phonons' Boltzmann equation by relaxation times, with three-phonon and isotope scattering but none by spins, and wave-like tunnelling between branches, on forces from r²SCAN", "program": "The DFT code and phono3py 4.13, with our own scripts for the force constants", "known_error": "In our tests near 300 K, some in PBEsol, crystals that were too anharmonic for this method or had imaginary modes came out at 0.3 to 4 times the measured value."}, "notes": ["The forces are those of the antiferromagnetic state that was calculated, at 0 K. Heat that the spins carry is left out, and so is their scattering of phonons. That scattering would lower the lattice's part, above all where the spins are disordered. In our test at 300 K, MnF₂, MnO and MnTe, and NiO and Fe₂O₃ with a U, came out at 0.7 to 1.4 times their measured conductivities, but Cr₂O₃ at 3.4 times.", "An element's sites are numbered in the order in which the structure lists them.", "Wavevectors q are in the reciprocal axes of the conventional cell.", "The remaining notes are on the crystal's structure and ground state.", "r²SCAN can choose the wrong magnetic order, or give one to a crystal that really has none.", "r²SCAN puts the magnetic metals Cr, Fe and Co too low in energy beside many of their compounds, so this crystal's energy above the hull may be too high."], "caution": "Some of these results are doubtful; see the notes after them.", "structure": {"cell": {"a": 4.558, "c": 7.973}, "sites": [["Na", "1a", 0, 0, 0], ["Na", "4i", 0, 0.5, 0.2479], ["Co", "1b", 0, 0, 0.5], ["O", "2g", 0, 0, 0.2815], ["S", "1c", 0.5, 0.5, 0]], "relaxed_in": "r²SCAN", "starting_structure": "a measured one from the Crystallography Open Database"}, "values": {"conductivity_W_per_m_K": null}, "ground_state": {"method": "r²SCAN", "program": "dft", "energy_above_hull_meV_per_atom": 6, "magnetic_order": "antiferromagnetic"}, "notes_on_the_results": {"notes": ["Those differ slightly, which adds to the error of any difference between the runs, and can by itself fail a check.", "The conductivity isn't settled, since the fitted force constants give imaginary phonons, among them one of 26i cm⁻¹ at q = (1/2, 1/4, 1/2) (in the Brillouin zone of P4/mmm), with 96% of its kinetic energy on Na (49% on Na2 and 47% on Na1), so the crystal may be unstable at 0 K in this method, though the error from the fit or the k-points can be as large in a soft mode.", "With the imaginary modes simply left out, phono3py gives 0.85 W/(m K) at 300 K, as a mean over directions, with principal values from 0.80 to 0.88. That is by relaxation times and tunnelling, and without four-phonon scattering. It may be far off, and counts as no value. In our test in DFT, five real crystals with modes of up to 110i cm⁻¹ came out at 0.3 to 1.9 times their measured conductivities.", "Its harmonic spectrum, by frozen waves, isn't settled, since shifts of the atoms by about 0.003 Å changed the energy or the moments by more than harmonic forces allow. So its stability isn't known, and the same may have spoilt the numbers here.", "The remaining notes are on the crystal's structure and ground state.", "Without a U, the gap in r²SCAN of a compound with moments on an open d shell can be several times too narrow."]}, "run_times": {"this_property": ["Drawing of randomly displaced supercells: 1 s on 4 vCPUs (AMD EPYC).", "r²SCAN single point, 49 runs (spin-polarised): from 81 s (54 atoms, 2×2×2 k-mesh) to 8.8 min (90 atoms, 12 k-points) on 16 vCPUs (AMD EPYC), summing to 2.8 h.", "r²SCAN single point (90 atoms, 6 k-points, spin-polarised): 11 min on 16 vCPUs (AMD EPYC).", "PBEsol+U single point, 5 runs (18 atoms, spin-polarised): from 7 s (32 k-points) to 18 s (147 k-points) on 4 vCPUs (AMD EPYC), summing to 52 s.", "PBEsol+U search for the lowest filling of the orbitals, 2 runs (18 atoms, 9 k-points, spin-polarised, light settings): 6 to 24 s each on 4 vCPUs (AMD EPYC).", "PBEsol+U relaxation (18 atoms, 32 k-points, spin-polarised, 5 steps): 17 s on 4 vCPUs (AMD EPYC).", "PBEsol+U single point with band energies, 2 runs (18 atoms, 147 k-points, spin-polarised): 8 s (bands at 13 k-points) and 12 s (bands at 40 k-points) on 16 vCPUs (AMD EPYC).", "PBEsol+U DFPT permittivity and Born charges with their ground state (18 atoms, 75 k-points, further k-points of its own for the field's response, spin-polarised): 64 s on 16 vCPUs (AMD EPYC).", "phono3py, harmonic phonons, after a fit of force constants to given forces (9 atoms, 1,183 q-points): 30 s on 16 vCPUs (AMD EPYC).", "phono3py, phonon Boltzmann transport by relaxation times with three-phonon scattering, after a fit of force constants to given forces (9 atoms, 1,183 q-points): 2.9 min on 16 vCPUs (AMD EPYC).", "Together these used 50 vCPU-hours."]}}